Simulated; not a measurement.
{"formula": "HgH2F3", "space_group": "P2_1/m", "property": "orbital make-up of the electronic states", "method": {"name": "r²SCAN+rVV10, with Löwdin's projections of the states", "program": "our DFT code", "known_error": "In our tests on 61 crystals, our DFT code and VASP agreed within 0.05 eV on a centre and 1 point on a share nine times in ten, but another choice of orbitals often changes a share by 10 to 60% of itself, and typically moves a centre by 0.1 eV, or by 0.3 for an early metal's d and 0.7 for a metal's p."}, "notes": ["Our DFT code projects the states on free atoms' orbitals, made orthogonal by Löwdin's method, and our own script averages over energy, so counts and shares are approximate.", "A shell's centre is the mean energy of the middle 80% of its filled states, over all its element's atoms, and its marks are the means around their 10% and 90% points. Its count includes its share of the bonds, so a formally empty shell has one too.", "What a shell has below the lowest energy that is counted, as in the 2s bands of N, O and F, is left out, so its count can be short.", "Energies are from the Fermi level, and states are counted down to −12 eV, or −17 for Hg 5d. A shell may have gaps between its marks, so its centre is a mean and needn't be a level. Weight in a distant band can pull a mark far out, and the centre too.", "Densities of states are of both spins, and are converged to about 5%, except beside narrow peaks and in dips. Those at the Fermi level are averaged over about 0.1 eV, so beside a steep edge they take in its tail.", "These states are calculated without spin–orbit coupling, which would split Hg 5d."], "caution": "Some of these results are doubtful; see the notes after them.", "structure": {"cell": {"a": 5.558, "b": 3.308, "c": 7.715, "beta": 96.75}, "sites": [["Hg", "2e", 0.1884, 0.25, 0.0559], ["H", "2e", 0.7197, 0.25, 0.2882], ["H", "2e", 0.7669, 0.25, 0.5609], ["F", "2e", 0.5849, 0.25, 0.1336], ["F", "2e", 0.697, 0.25, 0.6713], ["F", "2e", 0.8495, 0.25, 0.3906]], "relaxed_in": "r²SCAN+rVV10", "starting_structure": "a calculated one from the Alexandria database"}, "values": {"filled_shells": {"Hg 5d": {"electrons_per_atom": 9.9, "centre_eV": -6.62, "lower_mark_eV": -7.9, "upper_mark_eV": -4.8}, "H 1s": {"electrons_per_atom": 0.3, "centre_eV": -8.81, "lower_mark_eV": -9.5, "upper_mark_eV": -6.6}, "F 2p": {"electrons_per_atom": 5.6, "centre_eV": -5.11, "lower_mark_eV": -8.6, "upper_mark_eV": -3.7}}, "states_at_the_fermi_level_per_eV_per_atom": 0.034, "mean_states_per_eV_per_atom_in_ranges_from_the_fermi_level": {"−1.5 to 0 eV": 0.029, "−0.3 to 0 eV": 0.025, "0 to 0.3 eV": 0.023, "0 to 1.5 eV": 0.032}, "shares_at_the_fermi_level_percent": {"F 2p": 13, "Hg 5d": 6, "H 1s": 1, "the rest": 81}, "states_at_the_fermi_level_per_eV_per_atom_of_its_element": {"Hg 5d": 0.011, "H 1s": 0.001, "F 2p": 0.009}}, "ground_state": {"method": "r²SCAN+rVV10", "program": "our DFT code", "energy_above_hull_meV_per_atom": 34, "magnetic_order": "none"}, "notes_on_the_results": {"notes": ["Within 1.5 eV of the Fermi level the density of states, per eV and atom and averaged over about 0.1 eV, is highest (0.08) at the upper end of that range. Within 1.5 eV of the Fermi level it is lowest (0.023) at +0.85 eV.", "The rest of the states lies in shells that aren't named, such as most elements' outer s, or in no orbital, as between the atoms. At the Fermi level it is so large that the named shells are a poor description. Most metals' empty p shells aren't projected on, so their neighbours' counts and shares take in part of that weight.", "The remaining notes are on the crystal's structure and ground state.", "The ground state's bands, in r²SCAN+rVV10, touch or overlap only slightly, and that functional can close a real gap."]}, "run_times": {"this_property": ["Our DFT code, r²SCAN+rVV10 single point with density of states (12 atoms, 385 k-points, 2,160-point k-mesh for the density of states): 26 s on 16 vCPUs (AMD EPYC)."]}}